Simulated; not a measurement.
{"formula": "PtCu4Si", "space_group": "C2/m", "property": "relaxed structure and formation energy", "method": {"name": "r²SCAN", "program": "dft", "known_error": "On alloys and other crystals with few anions or none in our tests, it missed measured formation enthalpies by 0.05 eV per atom and volumes by 1.5% on average. Its competing phases and elements may have used any of our builds. Put on one zero, their energies agreed within 0.13 meV per atom in nine of ten, but about one magnetic run in fifty ended in another state."}, "notes": ["A learned potential took the relaxation's first steps, and DFT finished it. No distortion of lower symmetry was looked for, except any that an order of spins or orbitals brings, so the crystal may be unstable against one.", "The values with spin–orbit coupling rest on a further run, with no atom moved. All the others leave it out.", "The hull is built from a list of measured and predicted phases of these elements, in the same method. Most of those were relaxed by a learned potential and then loosely by DFT, which in a few left the potential's cell as it was.", "In our tests the cohesive energies of 22 transition metals missed by 0.4 eV per atom on average, and a compound carries its elements' errors in proportion.", "The states at the Fermi level are averaged over about 0.1 eV.", "A label such as Cu1 counts that element's sites, in the structure's order.", "The formation energy is relative to fcc Pt, fcc Cu and diamond Si.", "Our list of phases has no other structure of this formula, so none was compared."], "structure": {"cell": {"a": 8.366, "b": 3.868, "c": 4.987, "beta": 113.91}, "sites": [["Pt", "2a", 0, 0, 0], ["Cu", "4i", 0.3138, 0, 0.6618], ["Cu", "4i", 0.3493, 0, 0.188], ["Si", "2c", 0, 0, 0.5]], "relaxed_in": "r²SCAN", "before_relaxation": {"source": "a calculated one from the Alexandria database", "space_group": "C2/m", "cell": {"a": 8.512, "b": 3.946, "c": 5.012, "beta": 114.92}, "sites": [["Pt", "2a", 0, 0, 0], ["Cu", "4i", 0.3122, 0, 0.6628], ["Cu", "4i", 0.3496, 0, 0.1894], ["Si", "2c", 0, 0, 0.5]]}}, "values": {"formation_energy_eV_per_atom": -0.175, "energy_above_hull_meV_per_atom": 55, "cohesive_energy_eV_per_atom": 4.5, "band_gap_eV": 0.0, "states_at_fermi_level_per_eV_per_atom": 0.33, "unenhanced_sommerfeld_coefficient_mJ_per_K2_per_mol_of_atoms": 0.78, "density_g_per_cm3": 10.75, "volume_Å3_per_atom": 12.29, "magnetic_order": "none", "formation_energy_with_spin_orbit_eV_per_atom": -0.166, "band_gap_with_spin_orbit_eV": 0.0, "states_at_fermi_level_with_spin_orbit_per_eV_per_atom": 0.34, "dimensions_of_bonding": 3, "is_polar": false, "nearest_neighbours_Å": {"Cu–Si": 2.41, "Pt–Si": 2.49}, "neighbours": {"Pt": "2 Si at 2.49 Å and 10 Cu (4 at 2.62 and 6 at 2.68 Å) [cuboctahedron]", "Cu1": "3 Si (1 at 2.41 and 2 at 2.80 Å), 7 Cu at 2.47 to 2.64 Å and 2 Pt at 2.62 Å [cuboctahedron]", "Cu2": "2 Si at 2.48 Å, 7 Cu at 2.50 to 2.74 Å and 3 Pt at 2.68 Å", "Si": "10 Cu (2 at 2.41, 4 at 2.48 and 4 at 2.80 Å) and 2 Pt at 2.49 Å [cuboctahedron]"}, "shortest_distances_of_other_pairs_Å": {"Pt–Pt": 3.87, "Si–Si": 3.87}, "lowest_mixture_of_other_formulas": [{"formula": "Cu", "share_of_atoms": 0.667}, {"formula": "PtSi", "space_group": "Pnma", "share_of_atoms": 0.333, "formation_energy_eV_per_atom": -0.69, "structure_is_from": "the Materials Project"}], "energy_above_that_mixture_meV_per_atom": 55}, "notes_on_the_results": {"notes": ["No lower state came from starting with parallel or opposed spins."]}, "run_times": {"relaxation_and_ground_state": ["The learned potential PET-MAD, first guess at the structure, which DFT may not use (6 atoms): 11 s on 4 vCPUs (Intel Xeon).", "r²SCAN single point, 9 runs (6 atoms): from 7 s (120 k-points, spin-polarised) to 23 s (1,350 k-points) on 4 vCPUs (AMD EPYC), summing to 1.9 min.", "r²SCAN single point, 4 runs (12 atoms, spin-polarised, light settings): from 10 s (240 k-points) to 17 s (270 k-points) on 16 vCPUs (AMD EPYC), summing to 56 s.", "r²SCAN relaxation, 2 runs (6 atoms): 13 s (540 k-points, 6 steps) and 15 s (1,350 k-points, 5 steps) on 16 vCPUs (AMD EPYC).", "r²SCAN single point with band energies (6 atoms, 560 k-points, bands at 862 k-points): 10 s on 16 vCPUs (AMD EPYC).", "r²SCAN single point with density of states (6 atoms, 288 k-points, 2,304-point k-mesh for the density of states): 9 s on 16 vCPUs (AMD EPYC).", "r²SCAN+SOC single point with density of states (6 atoms, 288 k-points, 2,304-point k-mesh for the density of states): 29 s on 16 vCPUs (AMD EPYC).", "Together these used 44 vCPU-minutes."]}}